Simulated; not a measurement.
{"formula": "AgAu5Bi", "space_group": "P4/mmm", "property": "relaxed structure and formation energy", "method": {"name": "r²SCAN", "program": "dft", "known_error": "On alloys and other crystals with few anions or none in our tests, it missed measured formation enthalpies by 0.05 eV per atom and volumes by 1.5% on average. Its competing phases and elements may have used any of our builds. Put on one zero, their energies agreed within 0.13 meV per atom in nine of ten, but about one magnetic run in fifty ended in another state."}, "notes": ["A learned potential took the relaxation's first steps, and DFT finished it. No distortion of lower symmetry was looked for, except any that an order of spins or orbitals brings, so the crystal may be unstable against one.", "The values with spin–orbit coupling rest on a further run, with no atom moved. All the others leave it out. In our tests on four compounds of Pb, formation energies lay 0.12 eV per atom below measured enthalpies on average without the coupling, and 0.03 below with it.", "The hull is built from a list of measured and predicted phases of these elements, in the same method. Most of those were relaxed by a learned potential and then loosely by DFT, which in a few left the potential's cell as it was.", "In our tests the cohesive energies of 22 transition metals missed by 0.4 eV per atom on average, and a compound carries its elements' errors in proportion.", "Without spin–orbit coupling, which lowers free atoms of Tl, Pb, Bi and Po, the cohesive energy is too high.", "The states at the Fermi level are averaged over about 0.1 eV.", "A label such as Au1 counts that element's sites, in the structure's order.", "The formation energy is relative to fcc Ag, fcc Au and rhombohedral Bi.", "Our list of phases has no other structure of this formula, so none was compared."], "values": {"formation_energy_eV_per_atom": 0.025, "energy_above_hull_meV_per_atom": 63, "cohesive_energy_eV_per_atom": 3.16, "band_gap_eV": 0.0, "states_at_fermi_level_per_eV_per_atom": 0.39, "unenhanced_sommerfeld_coefficient_mJ_per_K2_per_mol_of_atoms": 0.92, "density_g_per_cm3": 15.16, "volume_Å3_per_atom": 20.37, "magnetic_order": "none", "formation_energy_with_spin_orbit_eV_per_atom": 0.051, "band_gap_with_spin_orbit_eV": 0.0, "states_at_fermi_level_with_spin_orbit_per_eV_per_atom": 0.43, "dimensions_of_bonding": 3, "is_polar": false, "nearest_neighbours_Å": {"Ag–Au": 2.86, "Au–Au": 2.86, "Au–Bi": 3.01}, "neighbours": {"Ag": "12 Au (4 at 2.86 and 8 at 2.93 Å) [cuboctahedron]", "Au1": "4 Ag at 2.86 Å and 8 Au at 2.93 Å [cuboctahedron]", "Au2": "6 Au (4 at 2.86 and 2 at 2.93 Å), 2 Ag at 2.93 Å and 2 Bi at 3.01 Å", "Bi": "8 Au at 3.01 Å"}, "lowest_mixture_of_other_formulas": [{"formula": "AgAu3", "space_group": "Pm-3m", "share_of_atoms": 0.457, "formation_energy_eV_per_atom": -0.06, "structure_is_from": "the Materials Project"}, {"formula": "AuBi", "space_group": "P6_3/mmc", "share_of_atoms": 0.286, "formation_energy_eV_per_atom": -0.012, "structure_is_from": "Alexandria"}, {"formula": "AgAu8", "space_group": "I4/mmm", "share_of_atoms": 0.257, "formation_energy_eV_per_atom": -0.028, "structure_is_from": "Alexandria"}], "energy_above_that_mixture_meV_per_atom": 63}, "structure": {"cell": {"a": 4.05, "c": 8.694}, "sites": [["Ag", "1a", 0, 0, 0], ["Au", "1c", 0.5, 0.5, 0], ["Au", "4i", 0, 0.5, 0.2437], ["Bi", "1d", 0.5, 0.5, 0.5]], "relaxed_in": "r²SCAN", "before_relaxation": {"source": "a calculated one from the Alexandria database", "space_group": "P4/mmm", "cell": {"a": 4.116, "c": 8.666}, "sites": [["Ag", "1a", 0, 0, 0], ["Au", "1c", 0.5, 0.5, 0], ["Au", "4i", 0, 0.5, 0.2444], ["Bi", "1d", 0.5, 0.5, 0.5]]}}, "notes_on_the_results": {"notes": ["No lower state came from starting with parallel spins."]}, "run_times": {"relaxation_and_ground_state": ["The learned potential PET-MAD, first guess at the structure, which DFT may not use (7 atoms): 11 s on 4 vCPUs (AMD EPYC).", "r²SCAN single point, 5 runs (7 atoms): from 4 s (216 k-points, light settings) to 8 s (576 k-points) on 4 vCPUs, summing to 32 s.", "r²SCAN relaxation (7 atoms, 294 k-points, 6 steps): 11 s on 4 vCPUs (AMD EPYC).", "r²SCAN single point with band energies (7 atoms, 294 k-points, bands at 160 k-points): 11 s on 4 vCPUs (AMD EPYC).", "r²SCAN single point with density of states (7 atoms, 128 k-points, 1,024-point k-mesh for the density of states): 10 s on 4 vCPUs (AMD EPYC).", "r²SCAN+SOC single point with density of states (7 atoms, 128 k-points, 1,024-point k-mesh for the density of states): 12 s on 16 vCPUs (AMD EPYC).", "Together these used 8.2 vCPU-minutes."]}}